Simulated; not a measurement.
{"formula": "C5H8N6OS2", "space_group": "P-1", "property": "refractive index and optical absorption", "method": {"name": "r²SCAN+rVV10 by independent particles, moved to HSE06's gap, without excitons, local fields, phonons or spin–orbit coupling", "program": "dft", "known_error": "In our tests on three crystals of molecules or rare-gas atoms the refractive index was 6 to 9% too high, partly because their relaxed cells are denser than the measured ones."}, "notes": ["Local fields, which are strong in a molecule or a molecular ion, would lower the index most along its bonds, and can halve the birefringence, though they hardly changed a carbonate's.", "The onsets rest on HSE06's gap, which is too narrow in such crystals, and leave out excitons, which lower a real edge and so take back much of that error, or reverse it. In our two tests, that gap lay 0.3 and 0.4 eV above the measured edge of absorption.", "Coordinates of k are in the reciprocal axes of the conventional cell.", "The remaining notes are on the crystal's structure and ground state.", "In a crystal of molecules, the gap in r²SCAN+rVV10 was typically 35 to 45% narrower than by G₀W₀ in our tests."], "structure": {"cell": {"a": 4.608, "b": 7.055, "c": 14.679, "alpha": 97.95, "beta": 91.83, "gamma": 98.35}, "sites": [["C", "2i", 0.0157, 0.2695, 0.1469], ["C", "2i", 0.2139, 0.8061, 0.3082], ["C", "2i", 0.2331, 0.9832, 0.1674], ["C", "2i", 0.3113, 0.8328, 0.2167], ["C", "2i", 0.4295, 0.7221, 0.5148], ["H", "2i", -0.0175, 0.1074, 0.2606], ["H", "2i", 0.0656, 0.7867, 0.9238], ["H", "2i", 0.073, 0.549, 0.4382], ["H", "2i", 0.1468, 0.6515, 0.8192], ["H", "2i", 0.2206, 0.3688, 0.145], ["H", "2i", 0.1837, 0.1196, 0.437], ["H", "2i", 0.2289, 0.161, 0.5571], ["H", "2i", 0.4818, 0.5949, 0.321], ["O", "2i", 0.0233, 0.8954, 0.3434], ["N", "2i", 0.058, 0.112, 0.1969], ["N", "2i", 0.2581, 0.6499, 0.438], ["N", "2i", 0.3105, 0.1774, 0.4945], ["N", "2i", 0.347, 0.6829, 0.3526], ["N", "2i", 0.3551, 0.9803, 0.0859], ["N", "2i", 0.4839, 0.7219, 0.1711], ["S", "2i", 0.3027, 0.6835, 0.6195], ["S", "2i", 0.4557, 0.1995, 0.926]], "relaxed_in": "r²SCAN+rVV10", "starting_structure": "a measured one from the Crystallography Open Database"}, "values": {"refractive_index_at_long_wavelengths": 1.84, "electronic_permittivity": 3.37, "refractive_index_at_589_nm": 1.92, "refractive_index_at_589_nm_by_polarisation": {"at 49° from a": 1.66, "at 32° from b": 1.86, "at 23° from c": 2.2}, "birefringence_at_long_wavelengths": 0.411, "birefringence_at_589_nm": 0.539, "abbe_number": 10, "onset_of_direct_absorption_at_1_per_μm_eV": 3.11, "onset_above_band_gap_eV": 0.04, "onset_of_direct_absorption_at_10_per_μm_eV": 3.12, "direct_absorption_at_589_nm_per_μm": 0, "efficiency_of_an_ideal_solar_cell_0.5_μm_thick_by_direct_absorption_percent": 3.3}, "ground_state": {"method": "r²SCAN+rVV10", "program": "dft", "energy_above_hull_meV_per_atom": 181, "magnetic_order": "none"}, "notes_on_the_results": {"notes": ["Every transition is moved up by 0.81 eV, which makes the least direct gap 3.11 eV, as in HSE06. The band gap in HSE06 is 3.07 eV, and without phonons nothing is absorbed between the two.", "The transition across r²SCAN+rVV10's least direct gap, at the zone-boundary point k = (0, 0.5, −0.5), is weak: its Kane energy 2|p|²/m is 0.50 eV, as a mean over polarisations. The first transition at that point whose mean Kane energy is 1 eV or more lies 2.24 eV higher. But absorption is strong just above that gap, so the transition across the least direct gap doesn't describe the edge.", "Some polarisation reaches 1 per μm at 3.11 eV, and each has done so by 4.74 eV. But they don't all reach it at once until 5.03 eV.", "Up to 10 eV, the mean ε₂, smoothed by 0.1 eV, has peaks of 2.8 at 3.3 eV, 5.0 at 5.5 eV, 1.7 at 6.5 eV and 2.5 at 7.7 eV.", "Sunlight (AM1.5G) offers 1.5 mA/cm² above the band gap of 3.07 eV, of which a film 500 nm thick on a mirror, with no reflection at its front, absorbs 1.3. With only the radiative loss of a perfect absorber with that gap, a film's efficiency would be 3.3%.", "The remaining notes are on the crystal's structure and ground state.", "Its volume ends 6% smaller than in the measured structure from which it began. The calculation leaves out thermal and zero-point expansion."]}, "run_times": {"this_property": ["HSE06 single point with band energies (44 atoms, 24 k-points, bands at 6 k-points): 29 s on 32 vCPUs (AMD EPYC).", "r²SCAN+rVV10 single point with independent-particle optics (44 atoms, 40 k-points, 187 bands, k·p interpolation between the k-points): 42 s on 16 vCPUs (AMD EPYC).", "r²SCAN+rVV10 single point with independent-particle optics (44 atoms, 40 k-points, 1 k-point for the optics, 58 empty bands): 24 s on 16 vCPUs (Intel Xeon).", "Together these used 33 vCPU-minutes."]}}